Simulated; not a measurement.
{"material": "amorphous Y₀.₇Ga₀.₃O₁.₅ on Ge", "family": "amorphous insulators on silicon, germanium and other cubic channels", "design": {"channel": "Ge", "host": "Y", "guest": "Ga", "share": 0.3, "nitrogen": 0}, "what": "one cell of amorphous Y₀.₇Ga₀.₃O₁.₅", "formula": "Ga12Y28O60", "method": "Quenched from the melt with the learned potential PET-MAD, which also gave the vibrations, and relaxed with its cell in r²SCAN (our DFT code). The gap with vibrations is from one snapshot, so its difference from the gap at rest is noisy. A gap is at Γ. It passes over one filled level for every 20 anions, and up to as many empty ones that are spread over fewer than ten atoms. The optical permittivity is from r²SCAN in VASP.", "check_against_measurements": {"summary": "This method failed its check, against internal photoemission from one group on 12 channels and photoemission from seven groups on silicon. Between channels, a change in the insulator's conduction edge over the channel's valence edge was 0.68 eV off (root mean square), where 0.5 was allowed and predicting no change gives 0.70. A change of insulator was 0.69 eV off for electrons, against 0.64, and 0.87 for holes, against 0.92. Without silica, both were about twice as far off as predicting no change. Against internal photoemission, the conduction edges of insulators other than silica lay 0.5 eV too low on silicon, on average, and 0.5 eV too high on germanium. Barriers for holes were 0.7 eV too high on average, and Al₂O₃'s and HfO₂'s on silicon 0.9 to 2.3 eV too high. Nine of the alloy channels weren't compared, SiGe among them. The channel's gap, which the barrier for electrons subtracts, is unchecked, as are the density, the permittivity and the bonds.", "properties": {}}, "caveats": ["By our own rule, a cell is partly crystallised if its cations' strongest Bragg peak is over half a perfect crystal's. Glassy ones have 0.15 to 0.4 of it, and some lie between.", "The hybrid's gaps of these glasses can miss those of real films by about 2 eV either way. Silica's is 9.9 eV against a measured 8.9 (Afanas'ev and Stesmans, 2000)."], "quench_ps": 14.1, "partly_crystallised": false, "density_g_cm3": 4.988, "optical_permittivity_zz": 3.716, "gap_ev": {"r2scan": 3.986, "hse06": 5.005, "dielectric_dependent_pbe0": 5.918, "dielectric_dependent_pbe0_with_vibrations": 5.723}, "cations": {"Ga": {"anions_around": 4.167, "median_bond_angstrom": 1.858}, "Y": {"anions_around": 6.179, "median_bond_angstrom": 2.291}}, "largest_force_left_ev_angstrom": 0.073, "structure_from_learned_potential": {"lattice_angstrom": [[11.281, 0.0, 0.0], [0.0, 11.281, 0.0], [0.0, 0.0, 11.281]], "sites_fractional": [["O", 0.1788, 0.352, 0.3335], ["Y", 0.0224, 0.955, 0.5496], ["O", 0.8426, 0.9916, 0.6198], ["O", 0.9823, 0.336, 0.667], ["Y", 0.3526, 0.5412, 0.7426], ["Y", 0.3058, 0.5314, 0.2838], ["O", 0.5204, 0.4199, 0.0527], ["Y", 0.4025, 0.1273, 0.0417], ["O", 0.0308, 0.4625, 0.092], ["O", 0.2525, 0.7914, 0.1514], ["Ga", 0.5222, 0.3726, 0.2098], ["O", 0.7999, 0.0225, 0.0577], ["Y", 0.1306, 0.6439, 0.0675], ["O", 0.1012, 0.9778, 0.2124], ["O", 0.6235, 0.9933, 0.7822], ["Ga", 0.4274, 0.5547, 0.0492], ["Ga", 0.9094, 0.1698, 0.3771], ["Y", 0.1594, 0.3456, 0.9947], ["O", 0.3616, 0.7481, 0.6918], ["Y", 0.9832, 0.8104, 0.8719], ["O", 0.657, 0.4908, 0.8], ["O", 0.346, 0.0211, 0.2132], ["Y", 0.8272, 0.7003, 0.4077], ["Ga", 0.9167, 0.3008, 0.8118], ["O", 0.2297, 0.1847, 0.6546], ["O", 0.1681, 0.7239, 0.8916], ["O", 0.2742, 0.4364, 0.5666], ["O", 0.2988, 0.2065, 0.9034], ["O", 0.0847, 0.9577, 0.9671], ["Y", 0.7549, 0.3986, 0.4102], ["Y", 0.4653, 0.8686, 0.8391], ["O", 0.9072, 0.7255, 0.714], ["Ga", 0.3015, 0.288, 0.7616], ["O", 0.5524, 0.044, 0.5393], ["O", 0.5874, 0.0471, 0.2429], ["O", 0.4213, 0.2438, 0.1955], ["O", 0.3517, 0.9847, 0.7414], ["O", 0.0458, 0.5159, 0.4915], ["O", 0.2122, 0.9388, 0.4719], ["Y", 0.7493, 0.8397, 0.6995], ["Y", 0.4449, 0.3505, 0.518], ["Ga", 0.1915, 0.5764, 0.5243], ["Ga", 0.6826, 0.9993, 0.9366], ["O", 0.1703, 0.1868, 0.1057], ["O", 0.7673, 0.2366, 0.7857], ["O", 0.9892, 0.8075, 0.4319], ["Y", 0.7695, 0.8058, 0.0821], ["O", 0.7613, 0.3317, 0.0291], ["Y", 0.7203, 0.1778, 0.1508], ["Y", 0.1957, 0.1481, 0.29], ["O", 0.2272, 0.4205, 0.8252], ["O", 0.4649, 0.4421, 0.3474], ["O", 0.3681, 0.1788, 0.4242], ["O", 0.4498, 0.3446, 0.7303], ["O", 0.0536, 0.1265, 0.4436], ["O", 0.4458, 0.6438, 0.1836], ["O", 0.2946, 0.666, 0.4356], ["Y", 0.357, 0.0313, 0.5585], ["Ga", 0.4562, 0.1188, 0.2997], ["O", 0.59, 0.1438, 0.9875], ["O", 0.5773, 0.8816, 0.019], ["O", 0.8009, 0.8717, 0.8915], ["Ga", 0.2027, 0.9334, 0.0878], ["O", 0.9285, 0.3284, 0.4159], ["O", 0.8353, 0.5394, 0.2947], ["Y", 0.8486, 0.5045, 0.0287], ["O", 0.7004, 0.6367, 0.0083], ["Ga", 0.2052, 0.7692, 0.7372], ["Y", 0.16, 0.8116, 0.3353], ["O", 0.324, 0.9604, 0.976], ["Y", 0.7052, 0.1324, 0.6277], ["O", 0.9438, 0.707, 0.0382], ["O", 0.1256, 0.6214, 0.266], ["O", 0.6777, 0.7827, 0.5165], ["Y", 0.6577, 0.9474, 0.3993], ["O", 0.7479, 0.8164, 0.2744], ["O", 0.0222, 0.2163, 0.9069], ["Y", 0.1067, 0.3101, 0.5308], ["O", 0.6406, 0.334, 0.5631], ["Y", 0.454, 0.8401, 0.1861], ["O", 0.7814, 0.5413, 0.5566], ["O", 0.6572, 0.3142, 0.2713], ["O", 0.9095, 0.1844, 0.2162], ["O", 0.5026, 0.5433, 0.5909], ["O", 0.4769, 0.8521, 0.3775], ["Y", 0.1972, 0.0511, 0.8286], ["Y", 0.4825, 0.7274, 0.5285], ["Y", 0.9547, 0.5415, 0.6753], ["Ga", 0.6142, 0.6308, 0.8742], ["O", 0.4476, 0.6232, 0.9041], ["Ga", 0.6499, 0.4851, 0.6387], ["O", 0.5933, 0.7399, 0.757], ["O", 0.7663, 0.1216, 0.4289], ["O", 0.2741, 0.4999, 0.0827], ["O", 0.1556, 0.6254, 0.6749], ["Y", 0.9901, 0.0964, 0.0664], ["Y", 0.0179, 0.4597, 0.2912], ["O", 0.1081, 0.9017, 0.7208], ["Y", 0.6263, 0.3175, 0.8952], ["O", 0.9172, 0.4639, 0.8548]]}, "structure_after_r2scan": {"lattice_angstrom": [[11.19, -0.195, -0.03], [-0.195, 11.172, 0.082], [-0.03, 0.082, 11.418]], "sites_fractional": [["O", 0.1816, 0.3554, 0.338], ["Y", 0.0278, 0.9558, 0.5524], ["O", 0.8497, 0.9965, 0.6249], ["O", 0.9769, 0.3332, 0.6648], ["Y", 0.3518, 0.5479, 0.7355], ["Y", 0.3095, 0.5419, 0.2811], ["O", 0.5097, 0.4055, 0.0535], ["Y", 0.3964, 0.1434, 0.0477], ["O", 0.0268, 0.4627, 0.0929], ["O", 0.25, 0.7932, 0.1543], ["Ga", 0.5182, 0.3727, 0.214], ["O", 0.7981, 0.0241, 0.0575], ["Y", 0.1313, 0.6467, 0.0688], ["O", 0.0999, 0.9818, 0.217], ["O", 0.6284, 0.9957, 0.7836], ["Ga", 0.4257, 0.5461, 0.0433], ["Ga", 0.9075, 0.1652, 0.3759], ["Y", 0.1511, 0.3511, 0.9877], ["O", 0.3615, 0.7605, 0.6919], ["Y", 0.9838, 0.81, 0.8735], ["O", 0.6644, 0.4924, 0.7952], ["O", 0.3417, 0.0196, 0.2218], ["Y", 0.832, 0.6959, 0.4063], ["Ga", 0.9152, 0.294, 0.8096], ["O", 0.2248, 0.1861, 0.6562], ["O", 0.1695, 0.7239, 0.8902], ["O", 0.2703, 0.4409, 0.5683], ["O", 0.296, 0.2155, 0.9046], ["O", 0.0846, 0.9559, 0.9754], ["Y", 0.7525, 0.3915, 0.4116], ["Y", 0.4676, 0.874, 0.8399], ["O", 0.9051, 0.7219, 0.7188], ["Ga", 0.2976, 0.2929, 0.7607], ["O", 0.5508, 0.9974, 0.5484], ["O", 0.5859, 0.0467, 0.2416], ["O", 0.4096, 0.2429, 0.2117], ["O", 0.3556, 0.9991, 0.756], ["O", 0.0422, 0.516, 0.4895], ["O", 0.2181, 0.9349, 0.4818], ["Y", 0.7533, 0.8385, 0.6983], ["Y", 0.4387, 0.3587, 0.5164], ["Ga", 0.1892, 0.5803, 0.5211], ["Ga", 0.6859, 0.9991, 0.9363], ["O", 0.1719, 0.1931, 0.1051], ["O", 0.7612, 0.2329, 0.783], ["O", 0.994, 0.8079, 0.4369], ["Y", 0.769, 0.8001, 0.0804], ["O", 0.7569, 0.3312, 0.0205], ["Y", 0.7176, 0.1809, 0.1444], ["Y", 0.201, 0.1589, 0.289], ["O", 0.2247, 0.4254, 0.8207], ["O", 0.4674, 0.4499, 0.3458], ["O", 0.3849, 0.1756, 0.4359], ["O", 0.4481, 0.351, 0.7279], ["O", 0.0547, 0.125, 0.4401], ["O", 0.4475, 0.6445, 0.169], ["O", 0.2962, 0.671, 0.4343], ["Y", 0.3568, 0.0326, 0.5725], ["Ga", 0.4579, 0.1138, 0.306], ["O", 0.5838, 0.1412, 0.9868], ["O", 0.5807, 0.8752, 0.0152], ["O", 0.8035, 0.8719, 0.8917], ["Ga", 0.204, 0.9395, 0.0967], ["O", 0.9272, 0.324, 0.4158], ["O", 0.835, 0.5343, 0.2982], ["Y", 0.85, 0.5041, 0.0185], ["O", 0.6988, 0.6314, 0.0036], ["Ga", 0.2039, 0.772, 0.7369], ["Y", 0.1635, 0.8155, 0.3388], ["O", 0.3276, 0.9691, 0.9876], ["Y", 0.7024, 0.1225, 0.6283], ["O", 0.9435, 0.7048, 0.0368], ["O", 0.1257, 0.623, 0.2665], ["O", 0.689, 0.7796, 0.5137], ["Y", 0.6644, 0.9392, 0.3898], ["O", 0.7613, 0.8169, 0.2711], ["O", 0.0186, 0.2091, 0.9064], ["Y", 0.1023, 0.3104, 0.5307], ["O", 0.6321, 0.3321, 0.5631], ["Y", 0.4539, 0.8436, 0.1751], ["O", 0.7838, 0.5373, 0.5538], ["O", 0.6544, 0.311, 0.2685], ["O", 0.906, 0.1832, 0.2169], ["O", 0.5045, 0.5524, 0.588], ["O", 0.4912, 0.8343, 0.3593], ["Y", 0.1962, 0.0537, 0.8375], ["Y", 0.489, 0.7435, 0.5293], ["Y", 0.9548, 0.5396, 0.6735], ["Ga", 0.6146, 0.6293, 0.8688], ["O", 0.4485, 0.6124, 0.8984], ["Ga", 0.6482, 0.4863, 0.6357], ["O", 0.5912, 0.7434, 0.7563], ["O", 0.7612, 0.12, 0.4328], ["O", 0.2686, 0.4996, 0.0816], ["O", 0.1537, 0.6298, 0.6694], ["Y", 0.9898, 0.0936, 0.0721], ["Y", 0.0158, 0.4579, 0.2892], ["O", 0.1094, 0.9055, 0.7253], ["Y", 0.6211, 0.3142, 0.8872], ["O", 0.9288, 0.4574, 0.8542]]}, "run_times": ["r²SCAN and HSE06 on the channel's crystal in our DFT code (8 atoms): 44 s on 16 vCPUs (Intel Xeon).", "melt, quench and vibrations of the glass with PET-MAD, 6 runs (100 atoms): 1,458 to 2,044 s each on 4 vCPUs (AMD EPYC).", "r²SCAN relaxation of the glass in our DFT code, 6 runs (100 atoms): 153 to 437 s each on 16 vCPUs (AMD EPYC, Intel Xeon).", "levels of the glass in our DFT code, once with HSE06 and twice with dielectric-dependent PBE0, 6 runs (100 atoms): 248 to 917 s each on 16 vCPUs (AMD EPYC, Intel Xeon).", "melt and quench of the insulator on the channel with PET-MAD, 10 runs (229 atoms): 571 to 1,191 s each on 16 vCPUs (AMD EPYC, Intel Xeon).", "r²SCAN relaxation of the stack in our DFT code, 10 runs (229 atoms): 255 to 550 s each on 16 vCPUs (AMD EPYC, Intel Xeon)."]}